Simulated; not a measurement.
{"formula": "Pr(HPO3)(H2PO2)·2H2O", "space_group": "P2_12_12_1", "property": "band gap under pressure", "method": {"name": "r²SCAN+rVV10, from cells of slightly less and more volume with the shape and atoms relaxed, at 0 K", "program": "our DFT code", "known_error": "In our tests of r²SCAN on nine mostly stiff crystals without moments, the gap's dE/d ln V was on average 1.0 eV from the measured one and its dE/dP 7 meV per GPa, though a soft crystal's error per GPa can be many times that; none of those tests used our PAW files with 4f in the core."}, "notes": ["Its molecules, chains or layers are only weakly bound to one another, so the modulus, and any slope per GPa, is rough.", "With 4f held in the core, the band edges are those of the other electrons, and the real crystal may have a 4f level between them.", "The remaining notes are on the crystal's structure and ground state.", "Pr is calculated as trivalent, with its 4f electrons held in the core, so their moment and levels are left out. Its PAW file is pslibrary's, regenerated with an added f projector that was set by agreement with VASP.", "Pr's filled 4f level can really lie above the anions' bands, and narrow the gap greatly.", "The gap in r²SCAN+rVV10 is usually too narrow, unless a real 4f level lies inside it."], "values": {"gap_slope_with_pressure_meV_per_GPa": 172, "gap_slope_with_log_volume_eV": -3.5, "least_direct_gap_slope_with_log_volume_eV": -3.26, "hydrostatic_bulk_modulus_GPa": 20.3}, "structure": {"cell": {"a": 6.6, "b": 7.153, "c": 16}, "sites": [["Pr", "4a", 0.1518, 0.16, 0.2285], ["H", "4a", -0.0198, 0.3476, 0.481], ["H", "4a", 0.0528, 0.7611, 0.5847], ["H", "4a", 0.142, 0.3018, 0.6163], ["H", "4a", 0.1994, 0.5576, 0.9876], ["H", "4a", 0.2103, 0.0059, 0.9113], ["H", "4a", 0.2365, 0.8485, 0.5351], ["H", "4a", 0.2354, 0.7801, 0.4042], ["P", "4a", 0.1452, 0.3997, 0.43], ["P", "4a", 0.1952, 0.3414, 0.6995], ["O", "4a", -0.0046, 0.8737, 0.7514], ["O", "4a", 0.0914, 0.5775, 0.3837], ["O", "4a", 0.1586, 0.4914, 0.1985], ["O", "4a", 0.1765, 0.8246, 0.2304], ["O", "4a", 0.1746, 0.13, 0.9321], ["O", "4a", 0.1727, 0.8406, 0.5904], ["O", "4a", 0.2069, 0.2316, 0.3785]], "relaxed_in": "r²SCAN+rVV10", "starting_structure": "a measured one from the Crystallography Open Database"}, "ground_state": {"method": "r²SCAN+rVV10", "program": "our DFT code", "energy_above_hull_meV_per_atom": 43, "band_gap_eV": 5.96, "magnetic_order_without_4f_moments": "none"}, "notes_on_the_results": {"notes": ["With 2% less and more volume (steps of 0.02 in ln V), and the shape and atoms relaxed, the pressure changes by +0.41 and −0.40 GPa, which is a bulk modulus of 20.3 GPa. Each 1% of volume changes a by 0.27%, b by 0.17% and c by 0.56%.", "The r²SCAN+rVV10 gap changes by +74 meV when squeezed and by −66 meV when stretched, so dE/d ln V is −3.50 eV and dE/dP is 172.1 meV per GPa.", "The least direct gap changes by +68 meV when squeezed and by −63 meV when stretched, so its dE/d ln V is −3.26 eV and its dE/dP is 160.5 meV per GPa."]}, "run_times": {"this_property": ["Our DFT code, r²SCAN+rVV10 relaxation in a fixed cell, 8 runs (68 atoms, 60 k-points): from 40 s (1 step) to 2.4 min (9 steps) on 16 vCPUs, summing to 14 min.", "Our DFT code, r²SCAN+rVV10 single point with band energies, 3 runs (68 atoms, 18 k-points, bands at 26 k-points): 28 to 39 s each on 16 vCPUs, summing to 1.7 min.", "Together these used 4.2 vCPU-hours."]}}